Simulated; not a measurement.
{"formula": "Nb2AlC", "space_group": "P6_3/mmc", "property": "the elastic constants, and the bulk, shear and Young's moduli", "method": {"name": "small strains, starting from the crystal as relaxed in optB86b-vdW", "program": "VASP 6.6.1", "run_in": "optB86b-vdW", "as_run": ["VASP strained the relaxed crystal, in optB86b-vdW."], "in_general": "The cell is strained slightly along each independent direction, its atoms are relaxed, and the elastic constants are read from the stresses, in the ground state's own method and magnetic order. The moduli are Hill's means for a dense polycrystal at 0 K. They say how a perfect crystal gives at first, and nothing of when it yields or breaks. Our DFT code, VASP or ABINIT gives the forces and stresses, and our own scripts fit the constants to them. Outside our DFT code they also relax the atoms, and they correct VASP's stress for its cutoff."}, "notes": ["VASP strained the relaxed crystal, in optB86b-vdW."], "structure": {"cell": {"a": 3.105, "c": 13.903}, "sites": [["Nb", "4f", "1/3", "2/3", 0.5896], ["Al", "2c", "1/3", "2/3", 0.25], ["C", "2a", 0, 0, 0]], "relaxed_in": "optB86b-vdW", "starting_structure": "a calculated one from the Materials Project"}, "values": {"bulk_modulus_in_GPa": 181, "shear_modulus_in_GPa": 117, "Young's_modulus_in_GPa": 289}, "notes_on_the_results": {"notes": ["Elastic constants in GPa (atoms relaxed under strains of about 2%, x along a and y in the plane of a and b): C₁₁ = 320, C₁₂ = 97.1, C₁₃ = 123, C₃₃ = 300, C₄₄ = 143.", "A polycrystal, by Hill's mean: bulk modulus 181 GPa, shear modulus 117 GPa, Young's modulus 289 GPa, Poisson's ratio 0.23."]}, "run_times": {"this_calculation": ["The learned potential PET-OMat, finite-difference Hessian to precondition DFT's relaxation, 4 runs (8 atoms): 8 to 10 s each on 4 vCPUs (AMD EPYC), summing to 35 s.", "VASP, optB86b-vdW relaxation in a fixed cell for the elastic constants, 4 runs (8 atoms, 2,420 k-points): from 4.7 min (2 steps) to 16 min (3 steps) on 16 vCPUs, summing to 42 min.", "Together these used 11 vCPU-hours."]}}